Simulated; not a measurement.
{"formula": "YMgSe2", "space_group": "R3m", "property": "electric field gradients and quadrupole couplings", "method": {"name": "r²SCAN", "program": "dft", "known_error": "In our tests on 74 crystals, none a known magnet or with a U, 83 quadrupole couplings lay typically 10% from the measured ones, but small ones can be far off, and in four salts with nearly degenerate d orbitals Fe's Mössbauer splittings were mostly 1.6 to 3 times too large."}, "notes": ["The gradients are for atoms at rest. Vzz is the tensor's principal value of largest size. A coupling is the size of eQVzz/h, for the isotope's tabulated quadrupole moment Q (Stone, IAEA, INDC(NDS)-0833, 2021). A site's number counts its element's sites in the structure's order.", "The gradients are those of the magnetic state, whose order, uneven filling of the orbitals or slight distortion can give a site a gradient or an asymmetry that the structure's symmetry forbids. Where it makes a site's atoms differ, the largest is given. An NQR line leaves out the hyperfine field of that order, which would split it.", "The remaining notes are on the crystal's structure and ground state.", "r²SCAN can give a metal moments that are too large, or that the real one lacks, and can choose the wrong order."], "caution": "Some of these results are doubtful; see the notes after them.", "values": {"sites": {"Y": {"Vzz_1e21_V_per_m2": -0.15, "asymmetry": 0.0}, "Mg": {"Vzz_1e21_V_per_m2": -0.18, "asymmetry": 0.0, "Vzz_axis": "along c", "isotope": "25Mg", "quadrupole_coupling_size_MHz": 0.851, "highest_NQR_line_MHz": 0.255}, "Se1": {"Vzz_1e21_V_per_m2": 1.37, "asymmetry": 0.0}, "Se2": {"Vzz_1e21_V_per_m2": 0.06, "asymmetry": 0.0}}}, "structure": {"cell": {"a": 3.876, "c": 20.822}, "sites": [["Y", "3a", 0, 0, 0], ["Mg", "3a", 0, 0, 0.1678], ["Se", "3a", 0, 0, 0.5745], ["Se", "3a", 0, 0, 0.7576]], "relaxed_in": "r²SCAN", "starting_structure": "a calculated one from the Alexandria database"}, "ground_state": {"method": "r²SCAN", "program": "dft", "energy_above_hull_meV_per_atom": 72, "magnetic_order": "ferromagnetic", "kind_of_order_is_decided_in_this_method": false}, "notes_on_the_results": {"notes": ["At Y, Se1 and Se2, a coarser mesh of k-points may change the gradient by up to a quarter, or by 0.04 × 10²¹ V/m² where it is small.", "The remaining notes are on the crystal's structure and ground state.", "The magnetic order is undecided, since the lowest states are too close to rank with confidence.", "The Y ions lie on a symmetry axis and, by a rough count from the net moment, may have their d level partly filled, and no run started from a Jahn–Teller distortion that alternates from ion to ion. So r²SCAN could have missed a gap that needs such a distortion, or an order of the orbitals or charges."]}, "run_times": {"this_property": ["r²SCAN single point with electric field gradients, 2 runs (4 atoms, spin-polarised): 32 s (4,624 k-points) and 2.4 min (13,500 k-points) on 16 vCPUs."]}}